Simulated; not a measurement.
{"formula": "BaZnOSe", "space_group": "Cmcm", "property": "band gap", "method": {"name": "HSE06, without phonons or spin–orbit coupling, but for the values that name the coupling", "program": "dft", "known_error": "In our tests on 150 semiconductors to which it gave 1 to 4 eV, HSE06 missed the measured gap by 0.3 eV on average, and was up to about 1 eV too narrow in ionic ones."}, "structure": {"cell": {"a": 4.082, "b": 13.255, "c": 6.187}, "sites": [["Ba", "4c", 0, 0.3977, 0.25], ["Zn", "4c", 0, 0.0932, 0.25], ["O", "4a", 0, 0, 0], ["Se", "4c", 0, 0.6934, 0.25]], "relaxed_in": "r²SCAN", "starting_structure": "a calculated one from the Open Quantum Materials Database"}, "values": {"band_gap_eV": 3.0, "gap_type": "direct", "valence_top_at": "Γ", "conduction_bottom_at": "Γ", "least_direct_gap_eV": 3.0, "band_gap_with_spin_orbit_eV": 2.97}, "ground_state": {"method": "r²SCAN", "program": "dft", "energy_above_hull_meV_per_atom": 25, "band_gap_eV": 2.41, "magnetic_order": "none"}, "notes_on_the_results": {"notes": ["The gap with spin–orbit coupling is HSE06's, less the 0.03 eV that the coupling takes from the gap in r²SCAN on this structure."]}, "run_times": {"this_property": ["HSE06 single point (8 atoms, 72 k-points): 13 s on 16 vCPUs (AMD EPYC).", "r²SCAN+SOC single point with band energies (8 atoms, 72 k-points, with a search for the band edges over many further k-points): 7 s on 16 vCPUs (AMD EPYC).", "Together these used 5.3 vCPU-minutes.", "Of these, the runs added for a study of the band edges with spin–orbit coupling (methods run: r²SCAN+SOC) used 1.9 vCPU-minutes.", "A calculation may also rest on runs that weren't added for it."]}}